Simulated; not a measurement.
{"material": "amorphous Zr₀.₇Si₀.₃O₁.₇₁N₀.₁₉ on GaN", "family": "amorphous insulators on GaN and silicon carbide", "design": {"channel": "GaN", "host": "Zr", "guest": "Si", "share": 0.3, "nitrogen": 0.1}, "what": "one periodic stack of amorphous Zr₀.₇Si₀.₃O₁.₇₁N₀.₁₉ and GaN(0001), with two interfaces", "formula": "Ga120Zr26H18N128O71Si11", "method": "Quenched from the melt with the learned potential PET-MAD, and partly relaxed in r²SCAN with the channel's inner planes held. The barriers use this stack's line-up, HSE06 edges for the channel, and dielectric-dependent PBE0 edges for the vibrating glass. The channel is two mirrored halves, whose backs are capped with hydrogen and face each other across a gap.", "check_against_measurements": {"summary": "Barriers for holes were compared with 18 photoemission values from three groups, mostly of simple oxides on GaN. A change of insulator within one group's values was 0.63 eV off, against 1.03 eV for predicting no change, but among the metal oxides alone it was hardly better than predicting no change. Barriers for electrons failed the same check (1.6 eV off, no better than no change), and oxynitrides, the interface's own dipole and the other properties are unchecked.", "properties": {"barrier for holes": {"bar": "missed, with an error in a change of 0.63 eV, where 0.5 was allowed and predicting no change gives 1.03", "least_change_taken_as_resolved": "0.65 eV"}}, "failed": {"barrier for electrons": "an error in a change of 1.63 eV, against a bar of 0.50 and 1.60 for predicting no change"}}, "known_limit": "Against 12 measured cases on GaN and SiC, ten of this method's conduction edges were within about 0.8 eV, as often high as low. MgO's was about 3 eV too low, and that of an oxide of Al and Ti 1.5 eV too high. So a change in the barrier for electrons between insulators was no better than predicting none.", "caveats": ["By our own rule, a cell is partly crystallised if its cations' strongest Bragg peak is over half a perfect crystal's. Glassy ones have 0.15 to 0.4 of it, and some lie between.", "The hybrid's gaps of these glasses can miss those of real films by about 2 eV either way. Silica's is 9.9 eV against a measured 8.9 (Afanas'ev and Stesmans, 2000), and MgO's barriers on GaN are 2.3 eV for holes and 0.1 for electrons, against a measured 1.2 and 2.8 (Supardan and colleagues, 2019)."], "against_photoemission": "This very pair wasn't compared. In the check's ZrO₂ on GaN, the insulator's conduction edge over the channel's valence edge is 0.32 eV below one group's measured value, and the barrier for holes is 0.75 eV above one group's measured value. Nitrogen moves the valence edge, and this design may miss by another amount.", "quench_ps": 13.8, "partly_crystallised": false, "strongest_bragg_peak_of_the_cations": 0.357, "barriers_ev": {"electrons": 1.715, "holes": 0.814}, "r2scan_gap_at_one_k_point_ev": 2.089, "largest_force_left_ev_angstrom": 0.033, "structure_from_learned_potential": {"lattice_angstrom": [[9.567, 5.524, 0.0], [-9.567, 5.524, 0.0], [0.0, 0.0, 44.802]], "sites_fractional": [["Ga", 0.002, 0.5025, 0.6284], ["Ga", 0.1661, 0.8322, 0.6271], ["Ga", 0.012, 0.0084, 0.6255], ["Ga", 0.1666, 0.338, 0.6247], ["Ga", 0.3371, 0.6704, 0.6261], ["Ga", 0.3373, 0.1688, 0.6285], ["Ga", 0.5104, 0.507, 0.6249], ["Ga", 0.6703, 0.8405, 0.6265], ["Ga", 0.4968, 0.996, 0.624], ["Ga", 0.6738, 0.3389, 0.6248], ["Ga", 0.84, 0.6704, 0.6249], ["Ga", 0.8346, 0.1697, 0.6286], ["N", 0.1697, 0.6669, 0.6122], ["N", 0.3306, 0.0009, 0.6126], ["N", 0.1775, 0.1773, 0.6113], ["N", 0.339, 0.5033, 0.6122], ["N", 0.5035, 0.834, 0.6109], ["N", 0.5031, 0.3356, 0.6125], ["N", 0.6751, 0.6756, 0.6119], ["N", 0.8403, 0.0058, 0.6135], ["N", 0.6673, 0.1652, 0.6121], ["N", 0.8388, 0.5048, 0.6111], ["N", 0.0034, 0.8379, 0.6114], ["N", 0.9977, 0.335, 0.6122], ["Ga", 0.1667, 0.6663, 0.5688], ["Ga", 0.3321, 0.0001, 0.5686], ["Ga", 0.1688, 0.1684, 0.5681], ["Ga", 0.3339, 0.5005, 0.5684], ["Ga", 0.5003, 0.8329, 0.5678], ["Ga", 0.4996, 0.3328, 0.5686], ["Ga", 0.6681, 0.6682, 0.5682], ["Ga", 0.8345, 0.0013, 0.569], ["Ga", 0.6674, 0.1664, 0.5685], ["Ga", 0.8347, 0.5007, 0.568], ["Ga", 0.0006, 0.8339, 0.5682], ["Ga", 0.9988, 0.3337, 0.5687], ["N", 0.0, 0.5, 0.554], ["N", 0.1667, 0.8333, 0.554], ["N", 0.0, 0.0, 0.554], ["N", 0.1667, 0.3333, 0.554], ["N", 0.3333, 0.6667, 0.554], ["N", 0.3333, 0.1667, 0.554], ["N", 0.5, 0.5, 0.554], ["N", 0.6667, 0.8333, 0.554], ["N", 0.5, 0.0, 0.554], ["N", 0.6667, 0.3333, 0.554], ["N", 0.8333, 0.6667, 0.554], ["N", 0.8333, 0.1667, 0.554], ["Ga", 0.0, 0.5, 0.5103], ["Ga", 0.1667, 0.8333, 0.5103], ["Ga", 0.0, 0.0, 0.5103], ["Ga", 0.1667, 0.3333, 0.5103], ["Ga", 0.3333, 0.6667, 0.5103], ["Ga", 0.3333, 0.1667, 0.5103], ["Ga", 0.5, 0.5, 0.5103], ["Ga", 0.6667, 0.8333, 0.5103], ["Ga", 0.5, 0.0, 0.5103], ["Ga", 0.6667, 0.3333, 0.5103], ["Ga", 0.8333, 0.6667, 0.5103], ["Ga", 0.8333, 0.1667, 0.5103], ["N", 0.1667, 0.6667, 0.496], ["N", 0.3333, 1.0, 0.496], ["N", 0.1667, 0.1667, 0.496], ["N", 0.3333, 0.5, 0.496], ["N", 0.5, 0.8333, 0.496], ["N", 0.5, 0.3333, 0.496], ["N", 0.6667, 0.6667, 0.496], ["N", 0.8333, 1.0, 0.496], ["N", 0.6667, 0.1667, 0.496], ["N", 0.8333, 0.5, 0.496], ["N", 0.0, 0.8333, 0.496], ["N", 1.0, 0.3333, 0.496], ["Ga", 0.1667, 0.6667, 0.4524], ["Ga", 0.3333, 1.0, 0.4524], ["Ga", 0.1667, 0.1667, 0.4524], ["Ga", 0.3333, 0.5, 0.4524], ["Ga", 0.5, 0.8333, 0.4524], ["Ga", 0.5, 0.3333, 0.4524], ["Ga", 0.6667, 0.6667, 0.4524], ["Ga", 0.8333, 1.0, 0.4524], ["Ga", 0.6667, 0.1667, 0.4524], ["Ga", 0.8333, 0.5, 0.4524], ["Ga", 0.0, 0.8333, 0.4524], ["Ga", 1.0, 0.3333, 0.4524], ["N", 0.0, 0.5, 0.4381], ["N", 0.1667, 0.8333, 0.4381], ["N", 0.0, 0.0, 0.4381], ["N", 0.1667, 0.3333, 0.4381], ["N", 0.3333, 0.6667, 0.4381], ["N", 0.3333, 0.1667, 0.4381], ["N", 0.5, 0.5, 0.4381], ["N", 0.6667, 0.8333, 0.4381], ["N", 0.5, 0.0, 0.4381], ["N", 0.6667, 0.3333, 0.4381], ["N", 0.8333, 0.6667, 0.4381], ["N", 0.8333, 0.1667, 0.4381], ["Ga", 0.0, 0.5, 0.3944], ["Ga", 0.1667, 0.8333, 0.3944], ["Ga", 0.0, 0.0, 0.3944], ["Ga", 0.1667, 0.3333, 0.3944], ["Ga", 0.3333, 0.6667, 0.3944], ["Ga", 0.3333, 0.1667, 0.3944], ["Ga", 0.5, 0.5, 0.3944], ["Ga", 0.6667, 0.8333, 0.3944], ["Ga", 0.5, 0.0, 0.3944], ["Ga", 0.6667, 0.3333, 0.3944], ["Ga", 0.8333, 0.6667, 0.3944], ["Ga", 0.8333, 0.1667, 0.3944], ["N", 0.1667, 0.6667, 0.3801], ["N", 0.3333, 1.0, 0.3801], ["N", 0.1667, 0.1667, 0.3801], ["N", 0.3333, 0.5, 0.3801], ["N", 0.5, 0.8333, 0.3801], ["N", 0.5, 0.3333, 0.3801], ["N", 0.6667, 0.6667, 0.3801], ["N", 0.8333, 1.0, 0.3801], ["N", 0.6667, 0.1667, 0.3801], ["N", 0.8333, 0.5, 0.3801], ["N", 0.0, 0.8333, 0.3801], ["N", 1.0, 0.3333, 0.3801], ["H", 0.3333, 1.0, 0.3573], ["H", 0.1667, 0.1667, 0.3573], ["H", 0.3333, 0.5, 0.3573], ["H", 0.5, 0.8333, 0.3573], ["H", 0.6667, 0.6667, 0.3573], ["H", 0.6667, 0.1667, 0.3573], ["H", 0.8333, 0.5, 0.3573], ["H", 0.0, 0.8333, 0.3573], ["H", 1.0, 0.3333, 0.3573], ["Ga", 0.9947, 0.4956, 0.9989], ["Ga", 0.1661, 0.8289, 0.0009], ["Ga", 0.9967, 0.9948, 0.001], ["Ga", 0.1717, 0.334, 0.9997], ["Ga", 0.3302, 0.6652, 0.9989], ["Ga", 0.3319, 0.163, 0.999], ["Ga", 0.5006, 0.501, 0.9989], ["Ga", 0.6587, 0.8278, 0.0015], ["Ga", 0.4985, 0.9975, 0.0015], ["Ga", 0.6641, 0.3309, 0.0016], ["Ga", 0.8307, 0.6612, 0.999], ["Ga", 0.8352, 0.1608, 0.9985], ["N", 0.1621, 0.6607, 0.0139], ["N", 0.3323, 0.9981, 0.0148], ["N", 0.1651, 0.162, 0.0137], ["N", 0.3361, 0.5028, 0.0144], ["N", 0.4954, 0.8311, 0.0153], ["N", 0.4958, 0.3313, 0.0137], ["N", 0.6672, 0.6651, 0.0142], ["N", 0.8299, 0.9952, 0.0138], ["N", 0.6705, 0.1648, 0.0134], ["N", 0.8301, 0.4974, 0.0148], ["N", 0.9965, 0.8281, 0.0139], ["N", 0.9985, 0.328, 0.0134], ["Ga", 0.1664, 0.6655, 0.0576], ["Ga", 0.3332, 0.0, 0.0581], ["Ga", 0.1669, 0.1664, 0.0576], ["Ga", 0.3342, 0.5009, 0.0577], ["Ga", 0.4989, 0.8324, 0.0584], ["Ga", 0.4989, 0.3333, 0.0577], ["Ga", 0.6668, 0.6658, 0.0578], ["Ga", 0.8329, 0.9999, 0.058], ["Ga", 0.6681, 0.1666, 0.0578], ["Ga", 0.8337, 0.5004, 0.058], ["Ga", 0.9991, 0.8321, 0.0578], ["Ga", 0.0001, 0.3329, 0.0573], ["N", 0.0, 0.5, 0.0723], ["N", 0.1667, 0.8333, 0.0723], ["N", 0.0, 0.0, 0.0723], ["N", 0.1667, 0.3333, 0.0723], ["N", 0.3333, 0.6667, 0.0723], ["N", 0.3333, 0.1667, 0.0723], ["N", 0.5, 0.5, 0.0723], ["N", 0.6667, 0.8333, 0.0723], ["N", 0.5, 0.0, 0.0723], ["N", 0.6667, 0.3333, 0.0723], ["N", 0.8333, 0.6667, 0.0723], ["N", 0.8333, 0.1667, 0.0723], ["Ga", 0.0, 0.5, 0.1159], ["Ga", 0.1667, 0.8333, 0.1159], ["Ga", 0.0, 0.0, 0.1159], ["Ga", 0.1667, 0.3333, 0.1159], ["Ga", 0.3333, 0.6667, 0.1159], ["Ga", 0.3333, 0.1667, 0.1159], ["Ga", 0.5, 0.5, 0.1159], ["Ga", 0.6667, 0.8333, 0.1159], ["Ga", 0.5, 0.0, 0.1159], ["Ga", 0.6667, 0.3333, 0.1159], ["Ga", 0.8333, 0.6667, 0.1159], ["Ga", 0.8333, 0.1667, 0.1159], ["N", 0.1667, 0.6667, 0.1302], ["N", 0.3333, 1.0, 0.1302], ["N", 0.1667, 0.1667, 0.1302], ["N", 0.3333, 0.5, 0.1302], ["N", 0.5, 0.8333, 0.1302], ["N", 0.5, 0.3333, 0.1302], ["N", 0.6667, 0.6667, 0.1302], ["N", 0.8333, 1.0, 0.1302], ["N", 0.6667, 0.1667, 0.1302], ["N", 0.8333, 0.5, 0.1302], ["N", 0.0, 0.8333, 0.1302], ["N", 1.0, 0.3333, 0.1302], ["Ga", 0.1667, 0.6667, 0.1739], ["Ga", 0.3333, 1.0, 0.1739], ["Ga", 0.1667, 0.1667, 0.1739], ["Ga", 0.3333, 0.5, 0.1739], ["Ga", 0.5, 0.8333, 0.1739], ["Ga", 0.5, 0.3333, 0.1739], ["Ga", 0.6667, 0.6667, 0.1739], ["Ga", 0.8333, 1.0, 0.1739], ["Ga", 0.6667, 0.1667, 0.1739], ["Ga", 0.8333, 0.5, 0.1739], ["Ga", 0.0, 0.8333, 0.1739], ["Ga", 1.0, 0.3333, 0.1739], ["N", 0.0, 0.5, 0.1882], ["N", 0.1667, 0.8333, 0.1882], ["N", 0.0, 0.0, 0.1882], ["N", 0.1667, 0.3333, 0.1882], ["N", 0.3333, 0.6667, 0.1882], ["N", 0.3333, 0.1667, 0.1882], ["N", 0.5, 0.5, 0.1882], ["N", 0.6667, 0.8333, 0.1882], ["N", 0.5, 0.0, 0.1882], ["N", 0.6667, 0.3333, 0.1882], ["N", 0.8333, 0.6667, 0.1882], ["N", 0.8333, 0.1667, 0.1882], ["Ga", 0.0, 0.5, 0.2319], ["Ga", 0.1667, 0.8333, 0.2319], ["Ga", 0.0, 0.0, 0.2319], ["Ga", 0.1667, 0.3333, 0.2319], ["Ga", 0.3333, 0.6667, 0.2319], ["Ga", 0.3333, 0.1667, 0.2319], ["Ga", 0.5, 0.5, 0.2319], ["Ga", 0.6667, 0.8333, 0.2319], ["Ga", 0.5, 0.0, 0.2319], ["Ga", 0.6667, 0.3333, 0.2319], ["Ga", 0.8333, 0.6667, 0.2319], ["Ga", 0.8333, 0.1667, 0.2319], ["N", 0.1667, 0.6667, 0.2462], ["N", 0.3333, 1.0, 0.2462], ["N", 0.1667, 0.1667, 0.2462], ["N", 0.3333, 0.5, 0.2462], ["N", 0.5, 0.8333, 0.2462], ["N", 0.5, 0.3333, 0.2462], ["N", 0.6667, 0.6667, 0.2462], ["N", 0.8333, 1.0, 0.2462], ["N", 0.6667, 0.1667, 0.2462], ["N", 0.8333, 0.5, 0.2462], ["N", 0.0, 0.8333, 0.2462], ["N", 1.0, 0.3333, 0.2462], ["H", 0.3333, 1.0, 0.2689], ["H", 0.1667, 0.1667, 0.2689], ["H", 0.3333, 0.5, 0.2689], ["H", 0.5, 0.8333, 0.2689], ["H", 0.6667, 0.6667, 0.2689], ["H", 0.6667, 0.1667, 0.2689], ["H", 0.8333, 0.5, 0.2689], ["H", 0.0, 0.8333, 0.2689], ["H", 1.0, 0.3333, 0.2689], ["Zr", 0.6091, 0.6899, 0.7585], ["O", 0.6492, 0.1392, 0.7723], ["O", 0.8532, 0.1021, 0.8716], ["O", 0.8519, 0.6671, 0.6679], ["Si", 0.0111, 0.1292, 0.8768], ["Zr", 0.7615, 0.8838, 0.8567], ["N", 0.4938, 0.6577, 0.9075], ["O", 0.6444, 0.3191, 0.96], ["Zr", 0.2041, 0.0549, 0.7649], ["O", 0.3915, 0.1727, 0.6699], ["O", 0.7169, 0.5575, 0.9021], ["O", 0.9118, 0.3239, 0.842], ["O", 0.5374, 0.5419, 0.6659], ["O", 0.8432, 0.8307, 0.769], ["Si", 0.4269, 0.684, 0.875], ["O", 0.1348, 0.2657, 0.8613], ["O", 0.1605, 0.3734, 0.6656], ["O", 0.6186, 0.0349, 0.7128], ["O", 0.1296, 0.7973, 0.6667], ["Zr", 0.0298, 0.3518, 0.9375], ["O", 0.3429, 0.6971, 0.9582], ["O", 0.5096, 0.0047, 0.9599], ["N", 0.2004, 0.0641, 0.7183], ["N", 0.3274, 0.5522, 0.8509], ["Zr", 0.8697, 0.4464, 0.8116], ["O", 0.5612, 0.4896, 0.8507], ["O", 0.836, 0.1767, 0.6708], ["Si", 0.352, 0.1974, 0.7041], ["O", 0.6713, 0.8494, 0.7254], ["Si", 0.0613, 0.0442, 0.6974], ["Zr", 0.1107, 0.4464, 0.8635], ["O", 0.6579, 0.2894, 0.9052], ["O", 0.4984, 0.2259, 0.7214], ["O", 0.0099, 0.9927, 0.8629], ["O", 0.3485, 0.7694, 0.7305], ["O", 0.5163, 0.5235, 0.9574], ["Zr", 0.8096, 0.0438, 0.7097], ["O", 0.1289, 0.8421, 0.8491], ["O", 0.5984, 0.0917, 0.8479], ["O", 0.8513, 0.2556, 0.7278], ["O", 0.1915, 0.4993, 0.7221], ["O", 0.1881, 0.4667, 0.9063], ["Zr", 0.4227, 0.5412, 0.8115], ["Si", 0.998, 0.6638, 0.6818], ["Si", 0.7205, 0.556, 0.8648], ["O", 0.3944, 0.1393, 0.8461], ["O", 0.8633, 0.1369, 0.9535], ["Si", 0.2604, 0.6235, 0.7493], ["O", 0.5258, 0.4789, 0.7698], ["O", 0.9158, 0.3255, 0.7848], ["O", 0.4936, 0.636, 0.7147], ["O", 0.6915, 0.3335, 0.6649], ["O", 0.3674, 0.3204, 0.9007], ["O", 0.125, 0.8587, 0.7728], ["Zr", 0.5852, 0.1652, 0.6867], ["O", 0.5425, 0.0148, 0.9038], ["Zr", 0.4899, 0.8321, 0.9328], ["Zr", 0.6828, 0.6942, 0.9303], ["Zr", 0.1582, 0.7496, 0.8099], ["O", 0.5603, 0.8053, 0.8563], ["Zr", 0.5168, 0.1068, 0.8085], ["O", 0.3318, 0.139, 0.9573], ["O", 0.0314, 0.1366, 0.9133], ["O", 0.73, 0.6331, 0.7312], ["O", 0.4023, 0.1537, 0.7784], ["O", 0.6716, 0.8528, 0.6688], ["O", 0.6085, 0.7049, 0.8021], ["O", 0.9412, 0.6518, 0.802], ["O", 0.4846, 0.9776, 0.6653], ["Zr", 0.7982, 0.461, 0.9334], ["Zr", 0.0129, 0.3669, 0.6956], ["O", 0.806, 0.6327, 0.9571], ["Zr", 0.4895, 0.8295, 0.6987], ["Si", 0.8133, 0.2045, 0.7633], ["Zr", 0.3941, 0.9644, 0.8694], ["O", 0.9814, 0.9764, 0.9579], ["O", 0.0586, 0.0792, 0.7837], ["Zr", 0.7067, 0.7071, 0.6923], ["O", 0.1607, 0.8392, 0.9602], ["N", 0.9578, 0.4669, 0.9577], ["Si", 0.8915, 0.0211, 0.9345], ["O", 0.364, 0.9019, 0.8198], ["O", 0.33, 0.3381, 0.8149], ["O", 0.0261, 0.1686, 0.7073], ["N", 0.8286, 0.7318, 0.857], ["O", 0.0947, 0.0501, 0.6624], ["N", 0.7825, 0.8937, 0.911], ["N", 0.9931, 0.5119, 0.671], ["Zr", 0.9167, 0.686, 0.757], ["O", 0.3453, 0.7684, 0.8866], ["O", 0.7982, 0.4724, 0.7627], ["Zr", 0.3486, 0.4498, 0.9283], ["Zr", 0.1541, 0.9686, 0.9345], ["O", 0.6442, 0.3241, 0.8067], ["Zr", 0.3507, 0.4955, 0.6881], ["Zr", 0.7633, 0.2409, 0.8729], ["O", 0.9044, 0.9096, 0.7027], ["Zr", 0.5002, 0.1461, 0.9322], ["O", 0.8387, 0.0671, 0.7606], ["O", 0.9961, 0.6791, 0.7175], ["O", 0.1523, 0.6325, 0.7718], ["Zr", 0.5907, 0.3491, 0.7641], ["O", 0.7838, 0.455, 0.8552], ["O", 0.3738, 0.6054, 0.7705], ["Si", 0.8905, 0.9834, 0.7846], ["O", 0.3656, 0.6768, 0.667], ["O", 0.3457, 0.3363, 0.7083], ["N", 0.1921, 0.3517, 0.9588], ["O", 0.8227, 0.9747, 0.8163], ["Si", 0.0005, 0.8364, 0.868], ["O", 0.9286, 0.375, 0.8994], ["O", 0.3198, 0.031, 0.9043], ["Zr", 0.3693, 0.3012, 0.8561], ["O", 0.6382, 0.8206, 0.9603], ["O", 0.0884, 0.5724, 0.8329], ["O", 0.0303, 0.8319, 0.9031]]}, "structure_after_r2scan": {"lattice_angstrom": [[9.567, 5.524, 0.0], [-9.567, 5.524, 0.0], [0.0, 0.0, 44.802]], "sites_fractional": [["Ga", 0.0016, 0.5036, 0.6286], ["Ga", 0.1654, 0.8326, 0.6273], ["Ga", 0.0115, 0.0085, 0.6255], ["Ga", 0.1655, 0.3376, 0.625], ["Ga", 0.3365, 0.6709, 0.6261], ["Ga", 0.3374, 0.1686, 0.6283], ["Ga", 0.5094, 0.5069, 0.6251], ["Ga", 0.6701, 0.841, 0.6268], ["Ga", 0.4964, 0.9964, 0.6243], ["Ga", 0.6733, 0.3397, 0.6252], ["Ga", 0.8391, 0.6709, 0.6251], ["Ga", 0.8332, 0.1698, 0.6286], ["N", 0.1694, 0.6678, 0.6122], ["N", 0.3304, 0.0007, 0.6126], ["N", 0.1772, 0.1773, 0.6115], ["N", 0.338, 0.5034, 0.6124], ["N", 0.5035, 0.8346, 0.6111], ["N", 0.5029, 0.3361, 0.6125], ["N", 0.6743, 0.6758, 0.6121], ["N", 0.84, 0.0064, 0.6135], ["N", 0.6666, 0.1661, 0.6122], ["N", 0.8382, 0.5054, 0.6112], ["N", 0.0029, 0.8382, 0.6115], ["N", 0.9972, 0.3354, 0.6124], ["Ga", 0.1666, 0.6664, 0.5688], ["Ga", 0.332, 0.9999, 0.5687], ["Ga", 0.169, 0.1686, 0.5682], ["Ga", 0.3338, 0.5005, 0.5685], ["Ga", 0.5004, 0.833, 0.5679], ["Ga", 0.4998, 0.333, 0.5687], ["Ga", 0.6683, 0.6684, 0.5683], ["Ga", 0.8344, 0.0014, 0.5691], ["Ga", 0.6673, 0.1666, 0.5686], ["Ga", 0.8346, 0.5008, 0.5682], ["Ga", 0.0006, 0.8339, 0.5683], ["Ga", 0.9988, 0.3338, 0.5688], ["N", 0.0, 0.5, 0.554], ["N", 0.1667, 0.8333, 0.554], ["N", 0.0, 0.0, 0.554], ["N", 0.1667, 0.3333, 0.554], ["N", 0.3333, 0.6667, 0.554], ["N", 0.3333, 0.1667, 0.554], ["N", 0.5, 0.5, 0.554], ["N", 0.6667, 0.8333, 0.554], ["N", 0.5, 0.0, 0.554], ["N", 0.6667, 0.3333, 0.554], ["N", 0.8333, 0.6667, 0.554], ["N", 0.8333, 0.1667, 0.554], ["Ga", 0.0, 0.5, 0.5103], ["Ga", 0.1667, 0.8333, 0.5103], ["Ga", 0.0, 0.0, 0.5103], ["Ga", 0.1667, 0.3333, 0.5103], ["Ga", 0.3333, 0.6667, 0.5103], ["Ga", 0.3333, 0.1667, 0.5103], ["Ga", 0.5, 0.5, 0.5103], ["Ga", 0.6667, 0.8333, 0.5103], ["Ga", 0.5, 0.0, 0.5103], ["Ga", 0.6667, 0.3333, 0.5103], ["Ga", 0.8333, 0.6667, 0.5103], ["Ga", 0.8333, 0.1667, 0.5103], ["N", 0.1667, 0.6667, 0.496], ["N", 0.3333, 1.0, 0.496], ["N", 0.1667, 0.1667, 0.496], ["N", 0.3333, 0.5, 0.496], ["N", 0.5, 0.8333, 0.496], ["N", 0.5, 0.3333, 0.496], ["N", 0.6667, 0.6667, 0.496], ["N", 0.8333, 1.0, 0.496], ["N", 0.6667, 0.1667, 0.496], ["N", 0.8333, 0.5, 0.496], ["N", 0.0, 0.8333, 0.496], ["N", 1.0, 0.3333, 0.496], ["Ga", 0.1667, 0.6667, 0.4524], ["Ga", 0.3333, 1.0, 0.4524], ["Ga", 0.1667, 0.1667, 0.4524], ["Ga", 0.3333, 0.5, 0.4524], ["Ga", 0.5, 0.8333, 0.4524], ["Ga", 0.5, 0.3333, 0.4524], ["Ga", 0.6667, 0.6667, 0.4524], ["Ga", 0.8333, 1.0, 0.4524], ["Ga", 0.6667, 0.1667, 0.4524], ["Ga", 0.8333, 0.5, 0.4524], ["Ga", 0.0, 0.8333, 0.4524], ["Ga", 1.0, 0.3333, 0.4524], ["N", 0.0, 0.5, 0.4381], ["N", 0.1667, 0.8333, 0.4381], ["N", 0.0, 0.0, 0.4381], ["N", 0.1667, 0.3333, 0.4381], ["N", 0.3333, 0.6667, 0.4381], ["N", 0.3333, 0.1667, 0.4381], ["N", 0.5, 0.5, 0.4381], ["N", 0.6667, 0.8333, 0.4381], ["N", 0.5, 0.0, 0.4381], ["N", 0.6667, 0.3333, 0.4381], ["N", 0.8333, 0.6667, 0.4381], ["N", 0.8333, 0.1667, 0.4381], ["Ga", 0.0, 0.5, 0.3944], ["Ga", 0.1667, 0.8333, 0.3944], ["Ga", 0.0, 0.0, 0.3944], ["Ga", 0.1667, 0.3333, 0.3944], ["Ga", 0.3333, 0.6667, 0.3944], ["Ga", 0.3333, 0.1667, 0.3944], ["Ga", 0.5, 0.5, 0.3944], ["Ga", 0.6667, 0.8333, 0.3944], ["Ga", 0.5, 0.0, 0.3944], ["Ga", 0.6667, 0.3333, 0.3944], ["Ga", 0.8333, 0.6667, 0.3944], ["Ga", 0.8333, 0.1667, 0.3944], ["N", 0.1667, 0.6667, 0.3801], ["N", 0.3333, 1.0, 0.3801], ["N", 0.1667, 0.1667, 0.3801], ["N", 0.3333, 0.5, 0.3801], ["N", 0.5, 0.8333, 0.3801], ["N", 0.5, 0.3333, 0.3801], ["N", 0.6667, 0.6667, 0.3801], ["N", 0.8333, 1.0, 0.3801], ["N", 0.6667, 0.1667, 0.3801], ["N", 0.8333, 0.5, 0.3801], ["N", 0.0, 0.8333, 0.3801], ["N", 1.0, 0.3333, 0.3801], ["H", 0.3333, 1.0, 0.3573], ["H", 0.1667, 0.1667, 0.3573], ["H", 0.3333, 0.5, 0.3573], ["H", 0.5, 0.8333, 0.3573], ["H", 0.6667, 0.6667, 0.3573], ["H", 0.6667, 0.1667, 0.3573], ["H", 0.8333, 0.5, 0.3573], ["H", 0.0, 0.8333, 0.3573], ["H", 1.0, 0.3333, 0.3573], ["Ga", 0.9928, 0.494, 0.9989], ["Ga", 0.1643, 0.8279, 0.0007], ["Ga", 0.9953, 0.9944, 0.0007], ["Ga", 0.1695, 0.3341, 0.9998], ["Ga", 0.3296, 0.6648, 0.999], ["Ga", 0.33, 0.1615, 0.9989], ["Ga", 0.4988, 0.5001, 0.9987], ["Ga", 0.6577, 0.8267, 0.0016], ["Ga", 0.4973, 0.9967, 0.0014], ["Ga", 0.6629, 0.33, 0.0013], ["Ga", 0.8289, 0.6599, 0.9988], ["Ga", 0.8336, 0.1602, 0.9988], ["N", 0.1612, 0.6601, 0.0139], ["N", 0.3309, 0.9969, 0.0147], ["N", 0.1637, 0.1615, 0.0135], ["N", 0.3353, 0.5023, 0.0145], ["N", 0.4949, 0.8308, 0.0154], ["N", 0.4945, 0.3303, 0.0136], ["N", 0.6657, 0.6638, 0.0142], ["N", 0.829, 0.9943, 0.014], ["N", 0.6687, 0.164, 0.0135], ["N", 0.8284, 0.4966, 0.0149], ["N", 0.9951, 0.8278, 0.0137], ["N", 0.9969, 0.3272, 0.0139], ["Ga", 0.1662, 0.6654, 0.0575], ["Ga", 0.333, 0.9999, 0.058], ["Ga", 0.1667, 0.1664, 0.0575], ["Ga", 0.3341, 0.501, 0.0576], ["Ga", 0.4988, 0.8326, 0.0583], ["Ga", 0.4987, 0.3333, 0.0575], ["Ga", 0.6667, 0.6657, 0.0577], ["Ga", 0.8329, 0.9997, 0.0579], ["Ga", 0.6678, 0.1665, 0.0577], ["Ga", 0.8333, 0.5002, 0.058], ["Ga", 0.9989, 0.8321, 0.0576], ["Ga", 0.9996, 0.3326, 0.0574], ["N", 0.0, 0.5, 0.0723], ["N", 0.1667, 0.8333, 0.0723], ["N", 0.0, 0.0, 0.0723], ["N", 0.1667, 0.3333, 0.0723], ["N", 0.3333, 0.6667, 0.0723], ["N", 0.3333, 0.1667, 0.0723], ["N", 0.5, 0.5, 0.0723], ["N", 0.6667, 0.8333, 0.0723], ["N", 0.5, 0.0, 0.0723], ["N", 0.6667, 0.3333, 0.0723], ["N", 0.8333, 0.6667, 0.0723], ["N", 0.8333, 0.1667, 0.0723], ["Ga", 0.0, 0.5, 0.1159], ["Ga", 0.1667, 0.8333, 0.1159], ["Ga", 0.0, 0.0, 0.1159], ["Ga", 0.1667, 0.3333, 0.1159], ["Ga", 0.3333, 0.6667, 0.1159], ["Ga", 0.3333, 0.1667, 0.1159], ["Ga", 0.5, 0.5, 0.1159], ["Ga", 0.6667, 0.8333, 0.1159], ["Ga", 0.5, 0.0, 0.1159], ["Ga", 0.6667, 0.3333, 0.1159], ["Ga", 0.8333, 0.6667, 0.1159], ["Ga", 0.8333, 0.1667, 0.1159], ["N", 0.1667, 0.6667, 0.1302], ["N", 0.3333, 1.0, 0.1302], ["N", 0.1667, 0.1667, 0.1302], ["N", 0.3333, 0.5, 0.1302], ["N", 0.5, 0.8333, 0.1302], ["N", 0.5, 0.3333, 0.1302], ["N", 0.6667, 0.6667, 0.1302], ["N", 0.8333, 1.0, 0.1302], ["N", 0.6667, 0.1667, 0.1302], ["N", 0.8333, 0.5, 0.1302], ["N", 0.0, 0.8333, 0.1302], ["N", 1.0, 0.3333, 0.1302], ["Ga", 0.1667, 0.6667, 0.1739], ["Ga", 0.3333, 1.0, 0.1739], ["Ga", 0.1667, 0.1667, 0.1739], ["Ga", 0.3333, 0.5, 0.1739], ["Ga", 0.5, 0.8333, 0.1739], ["Ga", 0.5, 0.3333, 0.1739], ["Ga", 0.6667, 0.6667, 0.1739], ["Ga", 0.8333, 1.0, 0.1739], ["Ga", 0.6667, 0.1667, 0.1739], ["Ga", 0.8333, 0.5, 0.1739], ["Ga", 0.0, 0.8333, 0.1739], ["Ga", 1.0, 0.3333, 0.1739], ["N", 0.0, 0.5, 0.1882], ["N", 0.1667, 0.8333, 0.1882], ["N", 0.0, 0.0, 0.1882], ["N", 0.1667, 0.3333, 0.1882], ["N", 0.3333, 0.6667, 0.1882], ["N", 0.3333, 0.1667, 0.1882], ["N", 0.5, 0.5, 0.1882], ["N", 0.6667, 0.8333, 0.1882], ["N", 0.5, 0.0, 0.1882], ["N", 0.6667, 0.3333, 0.1882], ["N", 0.8333, 0.6667, 0.1882], ["N", 0.8333, 0.1667, 0.1882], ["Ga", 0.0, 0.5, 0.2319], ["Ga", 0.1667, 0.8333, 0.2319], ["Ga", 0.0, 0.0, 0.2319], ["Ga", 0.1667, 0.3333, 0.2319], ["Ga", 0.3333, 0.6667, 0.2319], ["Ga", 0.3333, 0.1667, 0.2319], ["Ga", 0.5, 0.5, 0.2319], ["Ga", 0.6667, 0.8333, 0.2319], ["Ga", 0.5, 0.0, 0.2319], ["Ga", 0.6667, 0.3333, 0.2319], ["Ga", 0.8333, 0.6667, 0.2319], ["Ga", 0.8333, 0.1667, 0.2319], ["N", 0.1667, 0.6667, 0.2462], ["N", 0.3333, 1.0, 0.2462], ["N", 0.1667, 0.1667, 0.2462], ["N", 0.3333, 0.5, 0.2462], ["N", 0.5, 0.8333, 0.2462], ["N", 0.5, 0.3333, 0.2462], ["N", 0.6667, 0.6667, 0.2462], ["N", 0.8333, 1.0, 0.2462], ["N", 0.6667, 0.1667, 0.2462], ["N", 0.8333, 0.5, 0.2462], ["N", 0.0, 0.8333, 0.2462], ["N", 1.0, 0.3333, 0.2462], ["H", 0.3333, 1.0, 0.2689], ["H", 0.1667, 0.1667, 0.2689], ["H", 0.3333, 0.5, 0.2689], ["H", 0.5, 0.8333, 0.2689], ["H", 0.6667, 0.6667, 0.2689], ["H", 0.6667, 0.1667, 0.2689], ["H", 0.8333, 0.5, 0.2689], ["H", 0.0, 0.8333, 0.2689], ["H", 1.0, 0.3333, 0.2689], ["Zr", 0.6009, 0.6883, 0.759], ["O", 0.641, 0.1446, 0.7709], ["O", 0.8429, 0.1024, 0.8713], ["O", 0.8498, 0.6692, 0.6681], ["Si", 0.0014, 0.1322, 0.8764], ["Zr", 0.7535, 0.8862, 0.8556], ["N", 0.4907, 0.6561, 0.9075], ["O", 0.642, 0.3162, 0.96], ["Zr", 0.1995, 0.0608, 0.7651], ["O", 0.3893, 0.1699, 0.6697], ["O", 0.717, 0.5599, 0.9019], ["O", 0.9086, 0.3286, 0.8425], ["O", 0.5337, 0.5415, 0.666], ["O", 0.8343, 0.8307, 0.7694], ["Si", 0.4222, 0.6859, 0.8754], ["O", 0.1249, 0.2698, 0.8614], ["O", 0.1566, 0.3713, 0.6659], ["O", 0.6146, 0.033, 0.7135], ["O", 0.1284, 0.7994, 0.6669], ["Zr", 0.0247, 0.3493, 0.9371], ["O", 0.3456, 0.698, 0.9585], ["O", 0.5059, 0.0032, 0.9599], ["N", 0.1975, 0.0654, 0.7184], ["N", 0.3214, 0.5576, 0.8509], ["Zr", 0.8659, 0.4481, 0.8114], ["O", 0.5547, 0.4892, 0.8519], ["O", 0.8291, 0.1766, 0.6707], ["Si", 0.3497, 0.196, 0.7037], ["O", 0.6657, 0.8467, 0.7253], ["Si", 0.0573, 0.0445, 0.6978], ["Zr", 0.1056, 0.4514, 0.8636], ["O", 0.6481, 0.2911, 0.9045], ["O", 0.4945, 0.2236, 0.7215], ["O", 0.0013, 0.9955, 0.863], ["O", 0.3433, 0.7693, 0.7304], ["O", 0.511, 0.5216, 0.9574], ["Zr", 0.8042, 0.0412, 0.7092], ["O", 0.1177, 0.8449, 0.8479], ["O", 0.5965, 0.094, 0.8471], ["O", 0.8451, 0.2571, 0.7272], ["O", 0.1829, 0.498, 0.7225], ["O", 0.182, 0.468, 0.9065], ["Zr", 0.4093, 0.5387, 0.8112], ["Si", 0.996, 0.6654, 0.6818], ["Si", 0.7158, 0.5585, 0.8647], ["O", 0.3938, 0.1401, 0.8471], ["O", 0.8592, 0.1353, 0.9548], ["Si", 0.251, 0.6234, 0.7491], ["O", 0.52, 0.479, 0.7703], ["O", 0.9068, 0.3218, 0.785], ["O", 0.4867, 0.6342, 0.7151], ["O", 0.6874, 0.3361, 0.6654], ["O", 0.3541, 0.3145, 0.9011], ["O", 0.1171, 0.8642, 0.773], ["Zr", 0.5858, 0.1661, 0.6871], ["O", 0.5463, 0.0201, 0.9037], ["Zr", 0.4896, 0.8335, 0.9327], ["Zr", 0.6804, 0.6937, 0.93], ["Zr", 0.151, 0.7545, 0.8099], ["O", 0.553, 0.814, 0.8574], ["Zr", 0.5106, 0.1068, 0.8082], ["O", 0.3271, 0.1356, 0.9574], ["O", 0.02, 0.141, 0.913], ["O", 0.7241, 0.633, 0.7315], ["O", 0.3964, 0.1581, 0.7793], ["O", 0.671, 0.8534, 0.6691], ["O", 0.5957, 0.7049, 0.8027], ["O", 0.9338, 0.6532, 0.8018], ["O", 0.4857, 0.9793, 0.6654], ["Zr", 0.7955, 0.459, 0.9329], ["Zr", 0.0082, 0.3666, 0.6954], ["O", 0.802, 0.6303, 0.9572], ["Zr", 0.4849, 0.8286, 0.6989], ["Si", 0.8051, 0.2056, 0.7625], ["Zr", 0.3984, 0.9653, 0.8695], ["O", 0.9815, 0.9795, 0.9576], ["O", 0.0504, 0.0831, 0.7826], ["Zr", 0.7029, 0.7056, 0.6927], ["O", 0.1549, 0.835, 0.96], ["N", 0.9508, 0.4608, 0.9583], ["Si", 0.8864, 0.0214, 0.9348], ["O", 0.3588, 0.9033, 0.8204], ["O", 0.3211, 0.3358, 0.8159], ["O", 0.0204, 0.1678, 0.7077], ["N", 0.8199, 0.7344, 0.8568], ["O", 0.0877, 0.0503, 0.6629], ["N", 0.7768, 0.8934, 0.9116], ["N", 0.991, 0.5134, 0.671], ["Zr", 0.9125, 0.6882, 0.7569], ["O", 0.3424, 0.7697, 0.8889], ["O", 0.7937, 0.474, 0.7625], ["Zr", 0.3442, 0.451, 0.9281], ["Zr", 0.1507, 0.9643, 0.934], ["O", 0.6394, 0.3251, 0.8068], ["Zr", 0.3473, 0.4952, 0.688], ["Zr", 0.7562, 0.2444, 0.8726], ["O", 0.9014, 0.9094, 0.7041], ["Zr", 0.497, 0.146, 0.9322], ["O", 0.8267, 0.0657, 0.7599], ["O", 0.9925, 0.6803, 0.7175], ["O", 0.1435, 0.6353, 0.7713], ["Zr", 0.5869, 0.3499, 0.7641], ["O", 0.78, 0.459, 0.8547], ["O", 0.3627, 0.6033, 0.7704], ["Si", 0.8824, 0.9853, 0.7837], ["O", 0.3622, 0.6765, 0.6671], ["O", 0.3448, 0.3362, 0.7077], ["N", 0.1877, 0.3554, 0.959], ["O", 0.8156, 0.9782, 0.8156], ["Si", 0.9916, 0.8388, 0.8674], ["O", 0.9181, 0.3787, 0.9003], ["O", 0.318, 0.0254, 0.9046], ["Zr", 0.367, 0.3004, 0.8564], ["O", 0.6377, 0.8198, 0.9606], ["O", 0.0834, 0.5777, 0.8329], ["O", 0.0231, 0.8321, 0.9025]]}, "definitions": "The barrier for holes is the channel's valence edge less the insulator's, and that for electrons is the insulator's conduction edge less the channel's. By our own rule, the glass's valence edge passes over one filled level for every 20 anions, which in oxides usually puts it 0.2 to 0.7 eV under the highest, and with nitrogen can put it further. Its conduction edge passes over up to as many empty levels that are spread over fewer than ten atoms.", "run_times": ["r²SCAN and HSE06 on the channel's crystal (4 atoms): 11 s on 16 vCPUs (Intel Xeon).", "melt, quench and vibrations of the glass with PET-MAD, 6 runs (105 atoms): 953 to 1,936 s each on 4 vCPUs (AMD EPYC, Intel Xeon).", "r²SCAN relaxation of the glass in the DFT code, 6 runs (105 atoms): 197 to 907 s each on 16 vCPUs (AMD EPYC, Intel Xeon).", "levels of the glass in the DFT code, once with HSE06 and twice with dielectric-dependent PBE0, 6 runs (105 atoms): 199 to 550 s each on 16 vCPUs (AMD EPYC, Intel Xeon).", "melt and quench of the insulator on the channel with PET-MAD, 10 runs (284 atoms): 659 to 1,683 s each on 16 vCPUs (AMD EPYC, Intel Xeon).", "r²SCAN relaxation of the stack in the DFT code, 10 runs (374 atoms): 329 to 1,297 s each on 16 vCPUs (Intel Xeon)."]}